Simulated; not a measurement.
{"formula": "CaNi6Sn6", "space_group": "Immm", "property": "optical response and colour of a metal", "method": {"name": "r²SCAN", "program": "dft", "known_error": "In our tests on 21 metals, its reflectance near 633 nm missed the measured one by 4 percentage points in the median, but by 19 to 28 in copper, TiN and AuAl₂, and in an earlier test by 38 in VN."}, "notes": ["The spectrum is that of independent particles, without local fields or spin–orbit coupling. The free electrons' damping isn't calculated, but taken as 0.1 eV. The transitions between bands are smeared by 0.1 eV, and their lifetimes, which would smooth peaks and dips, are left out.", "A reflectance is a flat surface's at normal incidence, and the colour is that of its mirror reflection in daylight. They and ε are means over polarisations. The film is free-standing and has that mean ε, and the sunlight is AM1.5G. The sphere is far smaller than the wavelength, and a value for a range is a mean over photon energy. The dip is the lowest clear local minimum from 390 to 750 nm, and its place is only rough.", "The lowest plasmon is taken as the first energy at which ε₁ rises through zero with an ε₂ under 2, or under 5 if that zero is sharp. The strongest peak of energy loss can lie far higher. Over 8 eV ε₁ often grazes zero, so the plasmon can be many eV wide, and another zero could have counted. Its energy hasn't been tested against measurement."], "structure": {"cell": {"a": 5.39, "b": 8.594, "c": 9.288}, "sites": [["Ca", "2a", 0, 0, 0], ["Ni", "4h", 0, 0.2492, 0.5], ["Ni", "8k", 0.25, 0.25, 0.25], ["Sn", "4g", 0, 0.3358, 0], ["Sn", "4i", 0, 0, 0.3358], ["Sn", "4j", 0.5, 0, 0.1689]], "relaxed_in": "r²SCAN", "starting_structure": "a calculated one from the Alexandria database"}, "values": {"unscreened_plasma_energy_of_free_electrons_eV": 3.21, "least_unscreened_plasma_energy_over_polarisations_eV": 2.54, "polarisation_of_plasmon_and_onset": "along b", "lowest_plasmon_eV": 15.34, "interband_onset_eV": null, "reflectance_percent": {"450 nm": 48, "550 nm": 47, "633 nm": 48, "650 nm": 47}, "permittivity_at_633_nm": {"ε1": 5.0, "ε2": 17}, "dip_in_reflectance": {"wavelength_nm": 530, "reflectance_percent": 46}, "interband_ε2": {"0.5 eV": 66, "0.75 eV": 35, "1 eV": 30, "1.25 eV": 29, "1.5 eV": 19, "2 eV": 17, "3 eV": 16, "5 eV": 11}, "colour_CIELAB": {"L*": 74, "a*": 1, "b*": -1, "C*": 1}, "sunlight_absorbed_by_an_opaque_piece_percent": 46, "daylight_through_a_10_nm_film_percent": 26, "width_of_hyperbolic_range_eV": 0.0, "absorption_of_a_small_sphere_in_water_um2_per_um3": {"400 to 700 nm": 13, "700 to 1350 nm": 6.0}, "mean_interband_ε2_from_800_to_2500_nm": 33}, "ground_state": {"method": "r²SCAN", "program": "dft", "energy_above_hull_meV_per_atom": 73, "magnetic_order": "none"}, "notes_on_the_results": {"notes": ["The free electrons' plasma energy is 3.21 eV (2.5 along a, 4.1 along b and 2.8 along c). The plasmon is given for light polarised along b, where the crystal conducts best. That polarisation's ε₁ first rises through zero at 1.62 eV, but with an ε₂ of 15 that is too damped to count as a plasmon. The lowest zero that is sharp, or has little loss, is the plasmon at 15.34 eV.", "For light polarised along b, the ε₂ of the transitions between bands is already over 1 at 0.3 eV, the lowest energy that is looked at, so no onset is given. A clear window, in which it stays under 1 just above the plasmon, is looked for only where the plasmon lies under 5 eV.", "At 633 nm, depending on the polarisation, it reflects 49% along a, 46% along b and 48% along c, a contrast of 3 points.", "The absorption of a small sphere of it in water has no strong, clear peak between 0.5 and 5 eV, but rises to 48 μm² per μm³ by 5 eV. The sphere's plasmon needs ε₁ near −3.5 and a small ε₂.", "From 3.37 eV to 4.16 eV, ε₁ is negative for one polarisation and positive for another, and that is the widest of several such stretches. But to count as hyperbolic it has to be larger in size than ε₂ in both, and no such range is 0.05 eV wide. Within that stretch it comes nearest at 3.88 eV, where ε is 0.73 + 15i along a, −1.6 + 15i along b and 1.2 + 15i along c."]}, "run_times": {"this_property": ["r²SCAN single point with independent-particle optics (13 atoms, 288 k-points, 144-point k-mesh for the optics, 203 bands, k·p interpolation between the k-points): 1.8 min on 4 vCPUs (Intel Xeon)."]}}